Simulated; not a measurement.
{"formula": "C19H15N3O2", "space_group": "P-1", "property": "Bader charges", "method": {"name": "r²SCAN+rVV10, with Bader's analysis of the density", "program": "our DFT code", "known_error": "In our tests on over 100 crystals, our DFT code's and VASP's mean charges of an element differed by 0.01 e in the median, and by about 0.3 e at most, in perchlorates, where our DFT code's match a calculation with all the electrons."}, "notes": ["Sites are numbered by element in the order of the structure's list, and are given only where an element's atoms differ by 0.05 e or more.", "A Bader charge is not an oxidation state: in a salt it's usually smaller, and in an alloy it also counts how the atoms share the space.", "Our own script averages the atoms' charges, and gives any maximum of the density on a bond between two like atoms of a non-metal or metalloid to those atoms.", "The remaining notes are on the crystal's structure and ground state.", "In a crystal of molecules, the gap in r²SCAN+rVV10 was typically 35 to 45% narrower than by G₀W₀ in our tests."], "values": {"mean_charges_e": {"C": 0.28, "H": 0.06, "O": -1.16, "N": -1.27}, "charges_of_unlike_sites_e": {"C1": 0.42, "C2": 0.4, "C3": -0.03, "C4": -0.04, "C5": -0.03, "C6": -0.01, "C7": -0.05, "C8": -0.04, "C9": -0.01, "C10": 0.0, "C11": -0.04, "C12": -0.04, "C13": 1.81, "C14": -0.01, "C15": -0.01, "C16": -0.04, "C17": -0.04, "C18": 1.17, "C19": 1.8, "H1": 0.06, "H2": 0.09, "H3": 0.07, "H4": 0.05, "H5": 0.05, "H6": 0.06, "H7": 0.06, "H8": 0.06, "H9": 0.06, "H10": 0.05, "H11": 0.04, "H12": 0.03, "H13": 0.05, "H14": 0.07, "H15": 0.11}, "mean_basin_volumes_Å3": {"C": 9.7, "H": 6.6, "O": 14.3, "N": 15.5}}, "structure": {"cell": {"a": 8.166, "b": 9.452, "c": 11.195, "alpha": 65.54, "beta": 70.61, "gamma": 88.51}, "sites": [["C", "2i", 0.0313, 0.2239, 0.0139], ["C", "2i", 0.1218, 0.4039, 0.2285], ["C", "2i", 0.1794, 0.8713, 0.369], ["C", "2i", 0.1847, 0.74, 0.3459], ["C", "2i", 0.2258, 1.0088, 0.5013], ["C", "2i", 0.2302, 0.875, 0.4777], ["C", "2i", 0.2439, 0.6058, 0.4299], ["C", "2i", 0.2711, 0.1509, 0.6302], ["C", "2i", 0.278, 0.0144, 0.6059], ["C", "2i", 0.2884, 0.7381, 0.5642], ["C", "2i", 0.2949, 0.6049, 0.5349], ["C", "2i", 0.3224, 0.1553, 0.7331], ["C", "2i", 0.3185, 0.3524, 0.9318], ["C", "2i", 0.3398, 0.8798, 0.6918], ["C", "2i", 0.3409, 0.7431, 0.6702], ["C", "2i", 0.3824, 0.023, 0.8182], ["C", "2i", 0.3906, 0.8892, 0.7984], ["C", "2i", 0.3919, 0.6004, 0.7647], ["C", "2i", 0.4117, 0.5283, 0.1453], ["H", "2i", 0.0335, 0.6882, 0.9548], ["H", "2i", 0.0084, 0.4357, 0.1974], ["H", "2i", 0.0345, 0.8931, 0.911], ["H", "2i", 0.0332, 0.2476, 0.9095], ["H", "2i", 0.0902, 0.3839, 0.3374], ["H", "2i", 0.1382, 0.9763, 0.3037], ["H", "2i", 0.1668, 0.2996, 0.216], ["H", "2i", 0.1471, 0.7385, 0.2621], ["H", "2i", 0.1831, 0.1122, 0.4355], ["H", "2i", 0.2247, 0.2514, 0.5643], ["H", "2i", 0.2511, 0.5027, 0.4098], ["H", "2i", 0.3184, 0.261, 0.7489], ["H", "2i", 0.3427, 0.5018, 0.5956], ["H", "2i", 0.4224, 0.0279, 0.8998], ["H", "2i", 0.4369, 0.7904, 0.8654], ["O", "2i", 0.2064, 0.223, 0.0165], ["O", "2i", 0.2537, 0.5377, 0.1362], ["N", "2i", 0.267, 0.4772, 0.8468], ["N", "2i", 0.4441, 0.396, 0.2368], ["N", "2i", 0.4764, 0.3421, 0.9415]], "relaxed_in": "r²SCAN+rVV10", "starting_structure": "a measured one from the Crystallography Open Database"}, "ground_state": {"method": "r²SCAN+rVV10", "program": "our DFT code", "energy_above_hull_meV_per_atom": 212, "magnetic_order": "none"}, "notes_on_the_results": {"notes": ["The basins leave out 3% of the cell, where the density is under 0.001 electrons per bohr³.", "The remaining notes are on the crystal's structure and ground state.", "Its volume ends 7% smaller than in the measured structure from which it began. The calculation leaves out thermal and zero-point expansion."]}, "run_times": {"this_property": ["Our DFT code, r²SCAN+rVV10 single point with Bader charges (78 atoms, 64 k-points): 1.7 min on 16 vCPUs (Intel Xeon)."]}}